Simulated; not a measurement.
{"formula": "RbCoFeCl6", "space_group": "C2", "property": "magnetic ground state among collinear orders", "method": {"name": "r²SCAN+U+rVV10 (U = 2.3 eV on Co and 2.5 eV on Fe)", "program": "dft", "known_error": "On oxides and halides with a U in our tests, it told rightly whether a magnet has a net moment or is an antiferromagnet in 158 of 184, missed measured ordered moments by 0.3 μB on average, and gave an order to 10 of 11 that really have none. Its competing phases and elements may have used any of our builds. Put on one zero, their energies agreed within 0.13 meV per atom in nine of ten, but about one magnetic run in fifty ended in another state."}, "notes": ["The moments are spins alone, and a site's is that within a sphere whose radius is about 0.4 of its atom's shortest bond.", "A label such as Cl2 counts that element's sites, in the structure's order.", "The crystal's structure is within 0.1 Å of space group P312.", "In our tests on five chlorides and bromides, the gap in r²SCAN with a U was up to 1.5 eV too narrow.", "With a U, an order of the d orbitals can distort a crystal far more than it really does."], "caution": "Some of these results are doubtful; see the notes after them.", "values": {"magnetic_order": "ferromagnetic", "kind_of_order_is_decided_in_this_method": false, "net_moment_μB_per_formula_unit": 8.0, "magnetisation_T": 0.38, "site_moments_μB": {"Co": 2.68, "Fe": 4.07, "Cl2": 0.14, "Cl1": 0.14, "Cl3": 0.14}, "list_of_orders": [{"order": "spins opposed in none of the Co–Fe pairs at 3.61 Å, none of the Co–Co pairs at 6.25 Å and all at 7.28 Å", "energy_meV_per_magnetic_atom": -0.1}, {"order": "parallel spins", "energy_meV_per_magnetic_atom": 0}, {"order": "spins opposed in 1/3 of the Co–Fe pairs at 3.61 Å, none of the Co–Co pairs at 6.25 Å and none at 7.28 Å", "energy_meV_per_magnetic_atom": 0.0}, {"order": "spins opposed in all of the Co–Fe pairs at 3.61 Å, none of the Co–Co pairs at 6.25 Å and all at 7.28 Å", "energy_meV_per_magnetic_atom": 4.4}, {"order": "Co opposed to Fe (spins opposed in all of the Co–Fe pairs at 3.61 Å, none of the Co–Co pairs at 6.25 Å and none at 7.28 Å)", "energy_meV_per_magnetic_atom": 4.4}]}, "structure": {"cell": {"a": 6.247, "b": 10.867, "c": 7.276, "beta": 90.04}, "sites": [["Rb", "2a", 0, 0, 0], ["Co", "2b", 0, 0.6668, 0.5], ["Fe", "2b", 0, 0.3342, 0.5], ["Cl", "4c", 0.1263, 0.4975, 0.6922], ["Cl", "4c", 0.1789, 0.1859, 0.69], ["Cl", "4c", 0.1867, 0.8181, 0.6883]], "relaxed_in": "r²SCAN+U+rVV10 (U = 2.3 eV on Co and 2.5 eV on Fe)", "starting_structure": "a calculated one from the Alexandria database"}, "ground_state": {"method": "r²SCAN+U+rVV10", "program": "dft", "energy_above_hull_meV_per_atom": 30}, "notes_on_the_results": {"notes": ["By their coarse meshes of k-points, the list's energies can be several meV off.", "The crystal's relaxation began in space group P312 with 9 atoms in the primitive cell, and didn't keep that symmetry.", "The magnetic order is undecided, since the lowest states are too close to rank with confidence. One of them has opposed spins and no net moment, and the values are for another.", "No state is clearly lower than this one, of those found from 14 collinear starts. The list's distances and energies, per Co or Fe atom, are from rougher runs with fewer k-points, on the structure relaxed from parallel spins. With the full k-points, and relaxed only where that promised a gain, the best other state lies 0.1 meV per Co or Fe atom lower. That is so slight that parallel spins are shown by convention. The list leaves out further states, from +0.1 up.", "The electrons with a U may settle in several states, and this is the lowest that a search found in this cell. The orbitals with a U have less symmetry than the starting structure, and the atoms were free to follow. A run that starts from free atoms' orbitals, with high parallel spins, ends instead in a metal. That lies 99 meV per atom above the lowest state that a search of the orbitals finds, with both on a starting guess that a learned potential had relaxed and DFT hadn't."]}}